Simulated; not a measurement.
{"formula": "Hf2ON2", "space_group": "P1", "property": "orbital make-up of the electronic states", "method": {"name": "r²SCAN, with Löwdin's projections of the states", "program": "our DFT code", "known_error": "In our tests on 61 crystals, our DFT code and VASP agreed within 0.05 eV on a centre and 1 point on a share nine times in ten, but another choice of orbitals often changes a share by 10 to 60% of itself, and typically moves a centre by 0.1 eV, or by 0.3 for an early metal's d and 0.7 for a metal's p."}, "notes": ["Our DFT code projects the states on free atoms' orbitals, made orthogonal by Löwdin's method, and our own script averages over energy, so counts and shares are approximate.", "A shell's centre is the mean energy of the middle 80% of its filled states, over all its element's atoms, and its marks are the means around their 10% and 90% points. Its count includes its share of the bonds, so a formally empty shell has one too.", "What a shell has below the lowest energy that is counted, as in the 2s bands of N, O and F, is left out, so its count can be short.", "Energies are from the valence-band top, and states are counted down to −12 eV. A shell may have gaps between its marks, so its centre is a mean and needn't be a level. Weight in a distant band can pull a mark far out, and the centre too.", "The shares of the highest filled and the lowest empty state are means over any states that are degenerate with them. Those within 0.3 eV can differ, since a flatter band nearby can outweigh that state.", "The rest of the states lies in shells that aren't named, such as most elements' outer s, or in no orbital, as between the atoms. Most metals' empty p shells aren't projected on, so their neighbours' counts and shares take in part of that weight.", "These states are calculated without spin–orbit coupling, which would split Hf 5d.", "The remaining notes are on the crystal's structure and ground state.", "The gap in r²SCAN is typically 20 to 30% too narrow, by our tests."], "values": {"filled_shells": {"Hf 5d": {"electrons_per_atom": 1.9, "centre_eV": -3.49, "lower_mark_eV": -5.4, "upper_mark_eV": -1.4}, "O 2p": {"electrons_per_atom": 5.0, "centre_eV": -4.24, "lower_mark_eV": -5.5, "upper_mark_eV": -1.9}, "N 2p": {"electrons_per_atom": 4.2, "centre_eV": -2.35, "lower_mark_eV": -4.4, "upper_mark_eV": -0.7}}, "shares_within_0.3_eV_of_the_valence_band_top_percent": {"N 2p": 82, "Hf 5d": 9, "O 2p": 4, "the rest": 5}, "shares_within_0.3_eV_of_the_conduction_band_bottom_percent": {"Hf 5d": 89, "N 2p": 6, "O 2p": 3, "the rest": 3}, "shares_of_the_highest_filled_state_percent": {"N 2p": 85, "Hf 5d": 8, "O 2p": 3, "the rest": 5}, "shares_of_the_lowest_empty_state_percent": {"Hf 5d": 91, "N 2p": 5, "O 2p": 2, "the rest": 2}}, "structure": {"cell": {"a": 8.701, "b": 8.704, "c": 8.708, "alpha": 109.4, "beta": 109.61, "gamma": 109.39}, "sites": [["Hf", "1a", 0, 0, 0], ["Hf", "1a", 0.0002, 0.494, 0.4993], ["Hf", "1a", 0.0345, 0.2881, 0.8212], ["Hf", "1a", 0.2216, 0.2517, 0.5469], ["Hf", "1a", 0.2441, 0.0434, 0.7881], ["Hf", "1a", 0.2506, 0.5458, 0.2971], ["Hf", "1a", 0.2866, 0.8199, 0.0444], ["Hf", "1a", 0.4689, 0.7771, 0.7445], ["Hf", "1a", 0.4992, 0.0698, 0.5712], ["Hf", "1a", 0.4995, 0.5714, 0.0774], ["Hf", "1a", 0.528, 0.2713, 0.3159], ["Hf", "1a", 0.7201, 0.759, 0.5461], ["Hf", "1a", 0.7373, 0.5225, 0.7868], ["Hf", "1a", 0.7524, 0.0432, 0.3021], ["Hf", "1a", 0.784, 0.328, 0.0431], ["Hf", "1a", 0.961, 0.7828, 0.26], ["O", "1a", 0.015, 0.2602, 0.0701], ["O", "1a", 0.0249, 0.7662, 0.0313], ["O", "1a", 0.2041, 0.7599, 0.7583], ["O", "1a", 0.4802, 0.4883, 0.2787], ["O", "1a", 0.5179, 0.7951, 0.014], ["O", "1a", 0.5196, 0.0628, 0.8367], ["O", "1a", 0.8026, 0.5532, 0.5655], ["O", "1a", 0.9862, 0.0443, 0.2508], ["N", "1a", 0.0223, 0.5778, 0.297], ["N", "1a", 0.2146, 0.9884, 0.5176], ["N", "1a", 0.2381, 0.5702, 0.0533], ["N", "1a", 0.262, 0.5026, 0.5294], ["N", "1a", 0.2814, 0.0784, 0.0617], ["N", "1a", 0.3012, 0.3086, 0.827], ["N", "1a", 0.4801, 0.3105, 0.5484], ["N", "1a", 0.4905, 0.8065, 0.5173], ["N", "1a", 0.5101, 0.0176, 0.3211], ["N", "1a", 0.7026, 0.5232, 0.0144], ["N", "1a", 0.7174, 0.7723, 0.8064], ["N", "1a", 0.7371, 0.2601, 0.2428], ["N", "1a", 0.7603, 0.8073, 0.334], ["N", "1a", 0.7829, 0.2935, 0.7826], ["N", "1a", 0.9773, 0.0034, 0.747], ["N", "1a", 0.9768, 0.2714, 0.5607]], "relaxed_in": "r²SCAN", "starting_structure": "a calculated one from the Materials Project"}, "ground_state": {"method": "r²SCAN", "program": "our DFT code", "energy_above_hull_meV_per_atom": 0, "magnetic_order": "none"}, "run_times": {"this_property": ["Our DFT code, r²SCAN single point with density of states (40 atoms, 4×4×4 k-mesh, 8×8×8 k-mesh for the density of states): 16 min on 16 vCPUs (AMD EPYC)."]}}